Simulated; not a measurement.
{"material": "amorphous SiO₂/largely crystalline HfO₂ with an oxide layer of 50% Ba and 50% In", "family": "dipole layers between amorphous silica and largely crystalline hafnia", "design": {"dopant": "In", "codopant": "Ba", "share": 50}, "added_cations_1e14_per_cm2": {"Ba": 3.63, "In": 3.63}, "method": "Learned potentials made this structure. NEP89 quenched the two films, and PET-MAD relaxed them, and then, with every mass set to 25 u, melted the middle of the stack at 5000 K, held it at 3200 K for 4.5 ps, cooled it to 1400 K in 9 ps and then to 100 K, and relaxed it. r²SCAN at 500 eV (PAW, Γ point, dipole correction) then relaxed it for up to 12 steps, towards 0.12 eV/Å. Atoms tagged 0 stayed where the potentials put them, and those tagged 2 moved as one body. The undoped stacks' and crystalline oxides' values were calculated beforehand in the DFT code, with the same PAW files. A threshold shift is the vacuum step of a blank, which is the same stack with a layer of HfO₂, less this stack's.", "check_against_measurements": "This method missed its check: for six elements, differences between mean shifts were 0.32 V off, where 0.25 was allowed and predicting no change gives 0.44. That supports a large change's direction, and not its size. The other quantities are unchecked. No measured shift was compared for Ba. No measured shift was compared for In.", "limits": "There is no silicon channel, gate metal or fixed charge, and the layer was put at the interface by hand. The potentials have no explicit long-range electrostatics. PET-MAD's energies favour large dipoles more than r²SCAN's do, so it probably exaggerates differences between layers. The slab's free faces can set its gap. The melt's height is fixed by an assumed volume for each oxide, which the added thickness mostly repeats.", "note": "This is one small glass. Its step scatters from glass to glass by 0.6 to 1.2 V, depending on the layer, so only the mean of many is a prediction. A state's shares are as the DFT code divides it among the atoms, and another division would give other shares.", "zero_of_the_shifts": "The blank only adds HfO₂ to HfO₂, which should shift nothing, yet its vacuum step lies 0.26 ± 0.05 V from that of the stack with no layer, for an unknown cause. So the zero of these shifts is unsure by about that much, and those from the blank were mostly more negative than the measured ones.", "threshold_shift_of_all_cells_V": {"mean": -0.942, "standard_error": 0.076, "cells": 127, "mean_from_the_stack_with_no_layer": -0.672}, "r2SCAN": {"vacuum_step_hafnia_less_silica_eV": -0.234, "slab_gap_eV": 3.25, "highest_filled_state_shares": {"O": 0.91, "Si": 0.0, "Hf": 0.04, "Ba": 0.05, "In": 0.0}, "lowest_empty_state_shares": {"O": 0.57, "Si": 0.03, "Hf": 0.03, "Ba": 0.03, "In": 0.34}, "threshold_shift_V": -0.313, "largest_force_left_eV_per_angstrom": 0.103, "dopants": {"Ba": {"effective_coordination_number": 5.26, "oxygen_bond_angstrom": 2.673, "share_of_its_oxygens_on_Si": 0.45, "share_of_its_oxygens_on_Hf": 0.45}, "In": {"effective_coordination_number": 4.18, "oxygen_bond_angstrom": 2.081, "share_of_its_oxygens_on_Si": 0.46, "share_of_its_oxygens_on_Hf": 0.38}}, "Si_O_Si_bridges": 44, "oxygens_on_one_Si": 8, "O_O_bonds": 0}, "structure_from_the_learned_potentials": {"cell_angstrom": [10.5, 10.5, 29.0], "elements": "O O Si Si O O O O O Si O O O Si Si Si O O Si O Si O O Si O Si O Si O O O O O O O Si Si O Si O Si Si Si O O O Si Si O Si O O O O Si O O Si O O O O O O Si O O O O O Si O Hf O O O O Hf Hf Hf O O O O O Hf O Hf O Hf O O O O Hf Hf O O Hf O O O Hf Hf Hf O O O O Hf O O Hf O O Hf Hf O O O O O O O O Hf O Hf O O O O Hf O O O Hf Hf O Hf O O Hf O Ba O In O In Ba O O In O O O In O O Ba O Ba", "tags": "010111000101001111101011001110110110000000100001010000011011101101010011221212221111212121112222121211121222112221121122122111121112122122211212111111111111111111", "positions_angstrom": [[4.548, 9.423, 6.11], [9.835, 3.532, 9.141], [1.286, 8.733, 8.719], [0.455, 2.425, 9.66], [6.559, 4.465, 15.127], [3.721, 0.186, 9.93], [8.358, 1.677, 8.281], [8.595, 7.397, 7.574], [8.01, 4.345, 7.386], [4.009, 6.527, 10.069], [7.079, 8.586, 5.621], [10.431, 1.438, 10.761], [4.397, 6.359, 8.497], [4.321, 5.8, 7.001], [5.99, 6.344, 12.333], [3.663, 0.108, 13.583], [8.951, 8.464, 10.165], [7.579, 2.53, 13.502], [8.539, 7.206, 11.233], [0.946, 1.65, 8.263], [9.376, 7.302, 8.996], [2.76, 8.645, 8.032], [6.002, 1.338, 9.548], [3.856, 2.855, 12.395], [8.089, 6.135, 5.394], [7.242, 4.876, 6.041], [2.996, 9.999, 14.91], [4.357, 1.598, 9.565], [5.256, 0.098, 13.843], [6.336, 0.711, 5.139], [5.193, 6.829, 13.612], [2.582, 5.83, 10.395], [6.229, 2.314, 7.178], [3.946, 8.1, 10.428], [2.842, 4.119, 12.442], [0.662, 1.818, 6.652], [0.393, 9.435, 6.045], [3.767, 2.085, 8.112], [6.037, 2.273, 5.58], [2.039, 2.406, 6.076], [8.977, 3.139, 7.85], [6.831, 1.205, 8.178], [3.111, 9.437, 10.744], [0.237, 0.528, 5.746], [6.647, 10.227, 7.558], [4.456, 2.57, 5.44], [3.451, 2.866, 6.695], [0.046, 6.073, 13.268], [1.895, 8.942, 5.603], [1.86, 4.646, 11.224], [9.952, 2.892, 6.567], [6.951, 3.549, 5.069], [3.434, 4.455, 6.977], [9.718, 8.455, 5.451], [8.378, 7.651, 5.986], [4.225, 2.575, 10.848], [1.639, 3.405, 10.222], [3.227, 8.516, 6.458], [3.181, 9.682, 12.328], [5.098, 5.86, 11.044], [1.253, 5.453, 18.296], [3.613, 6.975, 6.13], [5.093, 3.304, 13.324], [7.032, 7.467, 11.712], [6.135, 9.835, 6.06], [8.817, 6.127, 10.007], [0.512, 7.299, 8.896], [0.557, 5.14, 12.019], [0.296, 9.447, 7.658], [5.799, 5.492, 6.435], [6.623, 3.845, 13.646], [1.572, 9.303, 10.2], [1.502, 0.145, 22.402], [5.337, 8.9, 21.922], [9.245, 3.527, 19.742], [0.134, 0.149, 23.874], [3.77, 5.368, 18.099], [9.339, 1.895, 23.502], [1.501, 7.145, 22.4], [9.339, 8.894, 23.504], [7.385, 0.034, 16.424], [9.473, 7.098, 12.54], [8.243, 9.932, 13.857], [2.264, 3.513, 16.403], [5.382, 7.148, 23.88], [7.775, 7.152, 18.561], [8.194, 0.145, 23.93], [5.088, 5.369, 19.749], [2.614, 1.895, 22.118], [10.399, 5.44, 19.739], [2.799, 7.31, 16.384], [6.693, 1.912, 18.394], [0.134, 7.148, 23.875], [8.194, 3.646, 23.929], [4.086, 8.894, 23.505], [6.75, 7.146, 22.406], [1.214, 7.176, 20.214], [0.086, 5.401, 21.917], [2.574, 0.145, 18.71], [7.862, 1.896, 22.118], [0.144, 9.813, 15.62], [6.473, 0.063, 20.225], [7.722, 3.742, 18.459], [1.501, 3.646, 22.401], [5.051, 8.869, 19.831], [8.193, 7.144, 23.931], [5.382, 0.147, 23.879], [7.863, 5.396, 22.117], [8.641, 3.294, 16.729], [5.117, 1.936, 19.796], [7.864, 8.895, 22.118], [5.382, 3.647, 23.881], [4.086, 5.395, 23.507], [3.951, 0.154, 20.183], [9.002, 5.525, 18.146], [4.087, 1.894, 23.507], [7.564, 0.006, 18.477], [6.49, 7.138, 20.245], [0.087, 8.9, 21.918], [5.336, 5.4, 21.923], [3.949, 7.129, 19.929], [0.134, 3.647, 23.873], [2.941, 3.646, 23.929], [1.258, 8.93, 18.301], [8.936, 8.881, 18.16], [0.008, 1.94, 19.855], [3.996, 3.642, 19.939], [6.751, 0.144, 22.407], [3.722, 1.793, 18.256], [6.488, 3.684, 20.264], [6.385, 8.797, 18.278], [2.942, 0.145, 23.929], [2.533, 7.133, 18.415], [0.086, 1.9, 21.916], [2.615, 8.896, 22.114], [1.226, 0.138, 20.295], [9.338, 5.395, 23.503], [6.75, 3.646, 22.406], [5.335, 1.901, 21.923], [2.535, 3.67, 18.329], [3.764, 9.05, 18.206], [2.941, 7.145, 23.928], [10.367, 8.907, 19.723], [2.614, 5.396, 22.116], [3.562, 5.173, 15.075], [6.498, 5.403, 18.244], [7.006, 0.898, 14.59], [1.122, 1.756, 18.216], [8.398, 5.228, 15.836], [8.465, 0.335, 11.467], [9.218, 7.183, 20.016], [6.97, 5.029, 12.588], [8.793, 9.019, 15.678], [7.849, 7.234, 16.282], [1.272, 6.914, 13.896], [9.223, 0.393, 19.593], [1.589, 8.482, 15.213], [1.256, 3.654, 20.207], [3.147, 1.621, 13.177], [0.332, 2.178, 15.627], [9.852, 5.14, 14.392], [5.222, 8.472, 15.763]]}, "structure_after_r2SCAN": {"cell_angstrom": [10.5, 10.5, 29.0], "elements": "O O Si Si O O O O O Si O O O Si Si Si O O Si O Si O O Si O Si O Si O O O O O O O Si Si O Si O Si Si Si O O O Si Si O Si O O O O Si O O Si O O O O O O Si O O O O O Si O Hf O O O O Hf Hf Hf O O O O O Hf O Hf O Hf O O O O Hf Hf O O Hf O O O Hf Hf Hf O O O O Hf O O Hf O O Hf Hf O O O O O O O O Hf O Hf O O O O Hf O O O Hf Hf O Hf O O Hf O Ba O In O In Ba O O In O O O In O O Ba O Ba", "tags": "010111000101001111101011001110110110000000100001010000011011101101010011221212221111212121112222121211121222112221121122122111121112122122211212111111111111111111", "positions_angstrom": [[4.548, 9.423, 6.11], [9.822, 3.526, 9.144], [1.286, 8.733, 8.719], [0.522, 2.495, 9.64], [6.644, 4.366, 14.913], [3.698, 0.219, 9.953], [8.358, 1.677, 8.281], [8.595, 7.397, 7.574], [8.01, 4.345, 7.386], [4.019, 6.601, 10.047], [7.079, 8.586, 5.621], [10.625, 1.561, 10.833], [4.397, 6.359, 8.497], [4.321, 5.8, 7.001], [6.017, 6.355, 12.216], [3.597, 0.228, 13.554], [8.974, 8.503, 10.121], [7.551, 2.501, 13.143], [8.516, 7.267, 11.194], [0.946, 1.65, 8.263], [9.382, 7.313, 8.989], [2.76, 8.645, 8.032], [5.996, 1.326, 9.541], [3.805, 2.931, 12.282], [8.089, 6.135, 5.394], [7.242, 4.876, 6.041], [2.892, 10.191, 14.893], [4.354, 1.604, 9.55], [5.185, 0.225, 13.772], [6.336, 0.711, 5.139], [5.237, 6.822, 13.5], [2.564, 5.986, 10.337], [6.229, 2.314, 7.178], [3.998, 8.172, 10.426], [2.787, 4.189, 12.312], [0.662, 1.818, 6.652], [0.393, 9.435, 6.045], [3.767, 2.085, 8.112], [6.037, 2.273, 5.58], [2.039, 2.406, 6.076], [8.977, 3.139, 7.85], [6.831, 1.205, 8.178], [3.1, 9.466, 10.766], [0.237, 0.528, 5.746], [6.647, 10.227, 7.558], [4.456, 2.57, 5.44], [3.451, 2.866, 6.695], [0.086, 6.115, 13.096], [1.895, 8.942, 5.603], [1.852, 4.754, 11.08], [9.952, 2.892, 6.567], [6.951, 3.549, 5.069], [3.434, 4.455, 6.977], [9.718, 8.455, 5.451], [8.378, 7.651, 5.986], [4.211, 2.651, 10.752], [1.701, 3.557, 10.013], [3.227, 8.516, 6.458], [3.13, 9.718, 12.347], [5.087, 5.854, 10.972], [1.348, 5.341, 17.898], [3.613, 6.975, 6.13], [5.08, 3.376, 13.144], [6.991, 7.516, 11.585], [6.135, 9.835, 6.06], [8.799, 6.161, 9.992], [0.512, 7.299, 8.896], [0.501, 5.242, 11.773], [0.296, 9.447, 7.658], [5.799, 5.492, 6.435], [6.645, 3.826, 13.408], [1.571, 9.302, 10.198], [1.604, 0.035, 21.989], [5.438, 8.789, 21.51], [9.353, 3.413, 19.316], [0.235, 0.039, 23.462], [3.864, 5.272, 17.712], [9.441, 1.785, 23.09], [1.603, 7.035, 21.988], [9.441, 8.783, 23.092], [7.461, -0.079, 16.063], [9.403, 7.13, 12.524], [8.125, 9.922, 13.45], [2.385, 3.393, 16.042], [5.484, 7.038, 23.468], [7.874, 7.049, 18.163], [8.295, 0.035, 23.518], [5.198, 5.258, 19.35], [2.716, 1.785, 21.706], [10.488, 5.318, 19.327], [2.877, 7.277, 16.049], [6.782, 1.786, 17.989], [0.236, 7.038, 23.463], [8.295, 3.536, 23.516], [4.188, 8.784, 23.093], [6.852, 7.035, 21.994], [1.318, 7.091, 19.792], [0.188, 5.291, 21.505], [2.687, 0.048, 18.293], [7.964, 1.785, 21.706], [0.062, 9.79, 15.167], [6.576, -0.044, 19.828], [7.806, 3.598, 18.059], [1.603, 3.535, 21.989], [5.151, 8.76, 19.446], [8.295, 7.034, 23.519], [5.484, 0.037, 23.467], [7.964, 5.286, 21.705], [8.729, 3.108, 16.342], [5.222, 1.818, 19.391], [7.966, 8.784, 21.706], [5.484, 3.537, 23.468], [4.188, 5.284, 23.094], [4.049, 0.058, 19.778], [9.101, 5.408, 17.718], [4.188, 1.784, 23.095], [7.674, -0.112, 18.097], [6.595, 7.023, 19.838], [0.189, 8.789, 21.506], [5.438, 5.29, 21.511], [4.057, 7.013, 19.558], [0.235, 3.536, 23.461], [3.043, 3.536, 23.516], [1.334, 8.834, 17.84], [9.026, 8.767, 17.782], [0.114, 1.828, 19.453], [4.103, 3.527, 19.535], [6.853, 0.034, 21.995], [3.845, 1.681, 17.842], [6.593, 3.565, 19.854], [6.481, 8.689, 17.895], [3.043, 0.035, 23.517], [2.633, 7.016, 18.068], [0.188, 1.79, 21.504], [2.717, 8.785, 21.702], [1.334, 0.023, 19.871], [9.44, 5.285, 23.091], [6.852, 3.536, 21.994], [5.437, 1.79, 21.51], [2.633, 3.54, 17.96], [3.856, 8.932, 17.847], [3.042, 7.035, 23.516], [10.471, 8.801, 19.301], [2.716, 5.285, 21.704], [3.665, 5.159, 14.896], [6.606, 5.278, 17.847], [7.041, 0.929, 14.347], [1.24, 1.658, 17.819], [8.508, 5.115, 15.549], [8.515, 0.482, 11.237], [9.329, 7.056, 19.602], [7.017, 5.05, 12.408], [8.764, 8.896, 15.169], [7.908, 7.142, 15.897], [1.293, 7.003, 13.653], [9.336, 0.295, 19.181], [1.6, 8.513, 15.071], [1.359, 3.539, 19.801], [3.076, 1.71, 13.058], [0.489, 2.043, 15.221], [10.004, 5.076, 14.179], [5.265, 8.512, 15.5]]}, "run_times": ["melt and quench of 2 cells with the learned potential PET-MAD, 64 runs (162 atoms): 2,210 to 11,181 s each on 4 vCPUs (AMD EPYC, Intel Xeon).", "r²SCAN relaxation, 127 runs (162 atoms): 112 to 1,257 s each on 16 vCPUs (AMD EPYC, Intel Xeon).", "HSE06 single point, 4 runs (162 atoms): 539 to 985 s each on 16 vCPUs (AMD EPYC, Intel Xeon)."]}